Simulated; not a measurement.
{"formula": "Pb3ZrTi2O9", "space_group": "Pmm2", "property": "point defect", "of": {"defect": "N on O's site", "site": ["O", "1c", 0.5, 0, 0.6529]}, "method": {"name": "DD-RSH-CAM supercell at one k-point, with the atoms held where r²SCAN left them after a search in PBEsol, and corrected for its size", "program": "VASP 6.6.1, with our DFT code for the band gap and the permittivities, and pydefect 0.10.1 for the correction", "known_error": "Four deep acceptors' levels were 0.4 to 1.2 eV deeper than measured."}, "notes": ["Only the nearest neighbours are listed, so longer bonds may be left out.", "The remaining notes are on the crystal's structure and ground state.", "The gap in r²SCAN is typically 20 to 30% too narrow, by our tests."], "caution": "Some of these results are doubtful; see the notes after them.", "values": {"host_band_gap_eV": 3.95, "stable_charges": null, "transition_levels": [{"charges": "+3/+2", "above_valence_band_eV": 0.4, "below_conduction_band_eV": 3.55}, {"charges": "+2/-1", "above_valence_band_eV": null, "below_conduction_band_eV": null}]}, "structure": {"cell": {"a": 3.965, "b": 11.792, "c": 4.367}, "sites": [["Pb", "1a", 0, 0, 0], ["Pb", "2g", 0, 0.3251, 0.0011], ["Zr", "1d", 0.5, 0.5, 0.5586], ["Ti", "2h", 0.5, 0.1622, 0.5511], ["O", "1b", 0, 0.5, 0.6613], ["O", "1c", 0.5, 0, 0.6529], ["O", "1d", 0.5, 0.5, 0.1114], ["O", "2g", 0, 0.1625, 0.6438], ["O", "2h", 0.5, 0.163, 0.1517], ["O", "2h", 0.5, 0.3231, 0.6486]], "relaxed_in": "r²SCAN", "starting_structure": "a calculated one from the Materials Project"}, "ground_state": {"method": "r²SCAN", "program": "our DFT code", "energy_above_hull_meV_per_atom": 23, "magnetic_order": "none"}, "notes_on_the_results": {"notes": ["Charges from +3 to −1 were calculated, in a supercell of 90 atoms whose images lie 9.6 Å apart. There, at one mean-value k-point, away from Γ, VASP relaxed 20 defect structures with PBEsol, and then, with r²SCAN, the best at each charge that the defect held. A relaxation stops, often at its first step in the second functional, once it is predicted to gain under 4 meV more in the first or 8 meV in the second, and that gain is counted. One that runs out of steps may have up to 50 meV left. The size correction (after Kumagai and Oba) uses a static permittivity of 18 to 131 by axis. Of three sites it is on the one that is lowest at a charge of −1, by 0.03 and 0.50 eV in PBEsol. Its other charges were started only there, and on another site its levels may differ. Of the six sites that O has, only three were calculated.", "VASP then ran DD-RSH-CAM on six of the defect's structures and on the perfect cell, with the atoms held. Those are the states that were stable in r²SCAN or might become so, and the hybrid hasn't tested any other charge. The valence-band top is the perfect cell's highest level, moved by r²SCAN's step from its k-point to the true top, and the gap of 3.9 eV is DD-RSH-CAM's by our DFT code. These values leave out spin–orbit coupling, which narrows the ground state's gap by 0.02 eV. DD-RSH-CAM's share of exact exchange falls from 100% at short range to 17% at long range, which is the inverse of the crystal's electronic permittivity, and is half way between at 0.3 Å. Where a band edge is made of d levels whose shell isn't full, DD-RSH-CAM's gap can be far too wide: by 1 to 3 eV in the monoxides from MnO to NiO (Liu et al., 2020, J. Phys.: Condens. Matter 32, 015502). In our tests it is 0.7 eV too wide in TiO₂, whose shell is empty, and in LiCoO₂, whose cobalt has no moment, it is 6.5 eV where HSE06 gives 4.2.", "The study in r²SCAN has these doubts. The closed shell at a charge of +1 came out unstable beside a stable open one, from whose structure it wasn't started. So a lower form or spin of it may have been missed, and its energy and levels aren't settled. The hybrid ran only on its structures, so a level beside a charge of +1 isn't settled here either.", "As the Fermi level rises through the gap, the defect's charge seems to go from +3 to +2, then −1. (+3/+2) lies 0.40 eV above the valence-band top and 3.55 eV below the conduction-band bottom. (+2/−1) isn't settled, and came out 1.31 eV above the valence-band top and 2.64 eV below the conduction-band bottom. It takes more than one electron at once (negative U), and there the charge +1 lies 0.51 eV higher and 0 lies 0.23 eV higher.", "Counting from the valence-band top, the study from r²SCAN's energies, in HSE06's gap of 3.4 eV, has (+3/+2) at 0.27 eV; (+2/−1) at 0.85 eV. That puts (+3/+2) 3.12 eV and (+2/−1) 2.54 eV below HSE06's conduction-band bottom. Not all of that study's levels are settled.", "At a charge of −1, it has 2 Ti at 1.93 Å, where O had 2 Ti at 1.96 Å. At a charge of +2, with one unpaired electron and 80% of the atoms' spin on one N and one O, it has 1 O at 1.35 Å and 2 Ti at 2.04 to 2.14 Å, where O had 2 Ti at 1.96 Å, and one O atom has moved 1.3 Å towards the defect's site. At a charge of +3, it has 1 O at 1.27 Å and 2 Ti at 2.07 to 2.15 Å, where O had 2 Ti at 1.96 Å, and one O atom has moved 1.4 Å towards the defect's site.", "At a charge of +3, DD-RSH-CAM leaves a force of 2.2 eV/Å, net of any in the perfect cell, on an atom, so that state might gain up to some tenths of an eV by relaxing.", "Another form of this crystal is 2 meV per atom lower, so this one may be unstable to a distortion that this supercell can't hold."]}, "run_times": {"this_property": ["Our DFT code, r²SCAN DFPT permittivity and Born charges with their ground state (15 atoms, 72 k-points, further k-points of its own for the field's response): 16 s on 16 vCPUs (AMD EPYC).", "Our DFT code, RPA@r²SCAN dielectric matrix at one q-point with its ground state (15 atoms, 4 k-points, 852 empty bands, 150 eV screening cutoff): 36 s on 16 vCPUs (AMD EPYC).", "Our DFT code, DD-RSH-CAM single point (15 atoms, 50 k-points): 77 s on 16 vCPUs (AMD EPYC).", "Our DFT code, DD-RSH-CAM's screened stand-in single point with band energies (15 atoms, 50 k-points, bands at 5 k-points): 3.1 min on 16 vCPUs (AMD EPYC).", "Our DFT code, r²SCAN single point (15 atoms, 50 k-points): 11 s on 4 vCPUs (AMD EPYC).", "Our DFT code, HSE06 single point with band energies (15 atoms, 50 k-points, bands at 5 k-points): 1.9 min on 16 vCPUs (AMD EPYC).", "Our DFT code, r²SCAN single point with band energies (15 atoms, 96 k-points, bands at 4 k-points): 15 s on 4 vCPUs (AMD EPYC).", "Our DFT code, r²SCAN DFPT Γ-point phonons, permittivity and Born charges with their ground state (15 atoms, 72 k-points, further k-points of its own for the field's response): 53 s on 16 vCPUs (AMD EPYC).", "Our DFT code, r²SCAN DFPT Γ-point phonons with their ground state (15 atoms, 288 k-points): 2.2 min on 16 vCPUs (AMD EPYC).", "pydefect, finite-size charge corrections, 33 runs: 3 to 6 s each on 4 vCPUs (AMD EPYC), summing to 2.0 min.", "Its runs, timed or not, include those on the perfect crystal, and the semilocal search for the defect's structures."]}}